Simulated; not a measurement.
{"material": "amorphous SiO₂/largely crystalline HfO₂ with an oxide layer of 50% C and 50% Y", "family": "dipole layers between amorphous silica and largely crystalline hafnia", "design": {"dopant": "Y", "codopant": "C", "share": 50}, "added_cations_1e14_per_cm2": {"C": 3.63, "Y": 3.63}, "method": "Learned potentials made this structure. NEP89 quenched the two films, and PET-MAD relaxed them, and then, with every mass set to 25 u, melted the middle of the stack at 5000 K, held it at 3200 K for 4.5 ps, cooled it to 1400 K in 9 ps and then to 100 K, and relaxed it. r²SCAN at 500 eV (PAW, Γ point, dipole correction) then relaxed it for up to 12 steps, towards 0.12 eV/Å. Atoms tagged 0 stayed where the potentials put them, and those tagged 2 moved as one body. The undoped stacks' and crystalline oxides' values were calculated beforehand in the DFT code, with the same PAW files. A threshold shift is the vacuum step of a blank, which is the same stack with a layer of HfO₂, less this stack's. In trials with C alone, no chain of bonds joined the silica to the hafnia in 12 of 16 cells. The shift of such a cell is that of two separate faces with the oxide between them, and not of a bonded gate stack. About half of the carbon was free CO₂.", "check_against_measurements": "This method missed its check: for six elements, differences between mean shifts were 0.32 V off, where 0.25 was allowed and predicting no change gives 0.44. That supports a large change's direction, and not its size. The other quantities are unchecked. No measured shift was compared for C. Measured with Y alone, in other stacks: −0.14 V for 0.1 nm of its oxide, and −0.22 V for 0.7 nm (Zheng et al., IEEE Transactions on Electron Devices, 2022).", "limits": "There is no silicon channel, gate metal or fixed charge, and the layer was put at the interface by hand. The potentials have no explicit long-range electrostatics. PET-MAD's energies favour large dipoles more than r²SCAN's do, so it probably exaggerates differences between layers. The slab's free faces can set its gap. The melt's height is fixed by an assumed volume for each oxide, which the added thickness mostly repeats.", "note": "This is one small glass. Its step scatters from glass to glass by 0.6 to 1.2 V, depending on the layer, so only the mean of many is a prediction. A state's shares are as the DFT code divides it among the atoms, and another division would give other shares.", "zero_of_the_shifts": "The blank only adds HfO₂ to HfO₂, which should shift nothing, yet its vacuum step lies 0.26 ± 0.05 V from that of the stack with no layer, for an unknown cause. So the zero of these shifts is unsure by about that much, and those from the blank were mostly more negative than the measured ones.", "threshold_shift_of_all_cells_V": {"mean": -0.481, "standard_error": 0.088, "cells": 124, "mean_from_the_stack_with_no_layer": -0.215}, "r2SCAN": {"vacuum_step_hafnia_less_silica_eV": -1.891, "slab_gap_eV": 4.157, "highest_filled_state_shares": {"O": 0.94, "Si": 0.0, "Hf": 0.04, "C": 0.0, "Y": 0.01}, "lowest_empty_state_shares": {"O": 0.4, "Si": 0.0, "Hf": 0.51, "C": 0.0, "Y": 0.09}, "threshold_shift_V": 1.157, "largest_force_left_eV_per_angstrom": 0.1, "dopants": {"C": {"effective_coordination_number": 2.9, "oxygen_bond_angstrom": 1.278, "share_of_its_oxygens_on_Si": 0.17, "share_of_its_oxygens_on_Hf": 0.5}, "Y": {"effective_coordination_number": 4.36, "oxygen_bond_angstrom": 2.235, "share_of_its_oxygens_on_Si": 0.5, "share_of_its_oxygens_on_Hf": 0.33}}, "Si_O_Si_bridges": 42, "oxygens_on_one_Si": 12, "O_O_bonds": 0}, "structure_from_the_learned_potentials": {"cell_angstrom": [10.5, 10.5, 30.0], "elements": "O O Si O O O O O O O Si O O O Si Si O O Si Si O O Si Si O O Si O Si Si O Si Si Si Si Si O Si Si O Si O Si O O O O O Si O O O O O O Si O O O O O O O Si O O Si O O O O O O Hf Hf Hf O O O Hf O O O O O Hf O O O Hf Hf Hf O O O Hf O O O O O Hf O O O O O O O Hf O O O O Hf O Hf O O Hf Hf O O O Hf O O O O O Hf O Hf Hf Hf Hf O Hf O O O Hf O Hf C O O Y O O C O O O O O O C O O Y Y C Y O O", "tags": "1010001011010010111101101000001110001111111110101111000010000010000101112211222121112211111212222121121221212212111112122111222222211112111222211111111111111111111111", "positions_angstrom": [[8.514, 8.671, 10.159], [10.096, 2.97, 6.167], [1.34, 9.547, 11.224], [10.276, 7.886, 8.29], [8.275, 9.634, 7.646], [0.673, 5.413, 7.408], [9.686, 4.482, 11.249], [6.567, 9.819, 5.502], [0.979, 6.295, 9.841], [1.277, 0.462, 11.99], [7.968, 6.648, 6.516], [8.107, 4.532, 17.01], [10.433, 0.871, 7.711], [6.603, 4.826, 8.508], [6.056, 6.01, 11.95], [10.237, 1.318, 6.156], [1.355, 2.976, 12.15], [1.524, 7.707, 20.196], [9.083, 1.649, 14.657], [2.165, 5.494, 10.57], [8.426, 7.992, 5.66], [3.816, 2.363, 11.248], [7.309, 3.389, 16.197], [3.906, 7.888, 8.066], [3.461, 6.406, 10.434], [9.047, 0.356, 5.532], [1.273, 0.52, 8.542], [5.052, 3.951, 6.686], [8.095, 9.594, 6.034], [8.754, 8.41, 8.598], [5.412, 4.615, 11.146], [3.922, 7.852, 10.929], [3.168, 2.664, 9.837], [2.573, 0.771, 6.002], [4.541, 2.48, 7.137], [5.128, 10.182, 6.167], [2.706, 8.726, 11.573], [1.565, 4.227, 13.12], [8.935, 8.665, 11.726], [8.559, 7.472, 12.689], [6.718, 4.611, 10.082], [5.181, 7.403, 11.911], [0.34, 1.763, 11.978], [2.499, 4.144, 9.787], [1.859, 5.476, 12.156], [2.347, 10.496, 7.438], [8.183, 3.018, 14.835], [4.578, 6.407, 7.917], [9.276, 3.378, 10.157], [9.911, 1.942, 10.652], [7.298, 5.98, 10.828], [7.629, 3.296, 10.285], [7.896, 7.128, 8.085], [5.435, 1.147, 6.849], [3.135, 2.264, 6.341], [9.962, 4.317, 7.129], [9.895, 1.807, 13.287], [4.354, 2.448, 8.743], [2.32, 7.533, 7.827], [6.473, 6.124, 6.158], [8.878, 5.3, 6.406], [1.109, 0.936, 5.322], [4.288, 8.56, 9.515], [0.96, 6.769, 8.302], [9.624, 3.639, 8.576], [4.681, 8.892, 7.052], [5.628, 5.337, 7.309], [1.91, 1.751, 9.354], [3.78, 10.468, 5.243], [0.049, 8.766, 11.792], [0.344, 4.547, 14.151], [1.118, 9.832, 9.642], [5.754, 5.699, 22.747], [7.009, 2.197, 24.328], [4.92, 2.085, 16.914], [5.956, 1.976, 20.662], [8.477, 5.701, 22.933], [5.755, 2.197, 22.746], [5.717, 0.448, 24.703], [5.946, 5.762, 20.665], [5.715, 7.454, 24.702], [4.438, 0.73, 21.058], [2.138, 2.59, 19.762], [5.577, 0.049, 16.989], [0.462, 3.949, 24.694], [9.593, 7.449, 23.221], [5.688, 8.412, 16.893], [6.992, 7.392, 20.329], [3.234, 0.758, 17.424], [3.545, 3.984, 19.284], [3.742, 9.376, 16.929], [7.011, 9.196, 24.328], [3.548, 9.204, 19.007], [3.229, 2.2, 22.942], [5.757, 9.194, 22.744], [9.591, 3.949, 23.22], [0.463, 0.448, 24.695], [4.161, 0.486, 13.051], [8.479, 9.198, 22.934], [4.413, 7.188, 21.124], [7.05, 0.387, 20.251], [4.341, 7.452, 23.232], [1.778, 0.353, 21.117], [8.158, 7.447, 24.751], [2.903, 3.949, 24.754], [1.795, 8.507, 16.345], [5.715, 3.951, 24.703], [4.599, 3.92, 21.079], [8.156, 3.949, 24.746], [1.754, 9.198, 24.328], [9.607, 2.375, 18.967], [0.461, 7.449, 24.695], [9.191, 9.222, 19.284], [9.76, 5.658, 18.995], [0.388, 1.991, 20.582], [3.237, 7.177, 17.304], [3.027, 0.67, 19.547], [0.505, 5.693, 22.738], [3.383, 3.569, 17.264], [1.755, 5.697, 24.327], [7.01, 5.699, 24.328], [9.664, 7.596, 21.178], [0.792, 0.259, 18.945], [4.787, 2.213, 19.002], [9.592, 0.45, 23.222], [3.227, 9.202, 22.942], [2.902, 0.45, 24.757], [3.227, 5.701, 22.941], [0.502, 2.197, 22.74], [8.158, 0.448, 24.75], [4.343, 0.45, 23.233], [9.613, 0.406, 21.182], [0.446, 9.397, 20.494], [3.342, 7.214, 19.5], [7.87, 9.096, 20.71], [4.343, 3.952, 23.231], [10.085, 3.952, 21.026], [8.631, 4.092, 18.892], [2.852, 3.891, 14.095], [0.504, 9.194, 22.74], [8.475, 2.198, 22.934], [1.756, 2.199, 24.326], [2.901, 7.449, 24.755], [0.354, 5.932, 20.567], [4.102, 0.378, 14.28], [4.742, 5.674, 19.048], [7.065, 4.004, 20.146], [9.221, 0.487, 17.878], [4.395, 1.491, 14.961], [8.094, 10.082, 12.152], [2.094, 7.312, 16.636], [7.613, 9.587, 16.995], [1.438, 6.286, 16.319], [2.155, 5.39, 19.671], [7.126, 2.162, 17.292], [6.624, 5.387, 13.304], [6.762, 1.282, 12.648], [6.384, 9.489, 16.95], [8.041, 0.379, 14.246], [9.898, 1.327, 15.972], [8.856, 5.385, 12.978], [4.868, 2.715, 12.951], [7.59, 0.434, 12.989], [1.771, 4.171, 15.947], [5.764, 3.567, 15.752], [3.801, 9.814, 14.913]]}, "structure_after_r2SCAN": {"cell_angstrom": [10.5, 10.5, 30.0], "elements": "O O Si O O O O O O O Si O O O Si Si O O Si Si O O Si Si O O Si O Si Si O Si Si Si Si Si O Si Si O Si O Si O O O O O Si O O O O O O Si O O O O O O O Si O O Si O O O O O O Hf Hf Hf O O O Hf O O O O O Hf O O O Hf Hf Hf O O O Hf O O O O O Hf O O O O O O O Hf O O O O Hf O Hf O O Hf Hf O O O Hf O O O O O Hf O Hf Hf Hf Hf O Hf O O O Hf O Hf C O O Y O O C O O O O O O C O O Y Y C Y O O", "tags": "1010001011010010111101101000001110001111111110101111000010000010000101112211222121112211111212222121121221212212111112122111222222211112111222211111111111111111111111", "positions_angstrom": [[8.505, 8.681, 10.15], [10.096, 2.97, 6.167], [1.335, 9.557, 11.226], [10.276, 7.886, 8.29], [8.275, 9.634, 7.646], [0.673, 5.413, 7.408], [9.69, 4.488, 11.246], [6.567, 9.819, 5.502], [0.979, 6.296, 9.84], [1.315, 0.477, 11.99], [7.968, 6.648, 6.516], [8.027, 4.424, 17.12], [10.433, 0.871, 7.711], [6.603, 4.826, 8.508], [6.054, 6.007, 11.946], [10.237, 1.318, 6.156], [1.358, 2.984, 12.163], [1.441, 7.769, 20.2], [9.075, 1.588, 14.664], [2.171, 5.496, 10.551], [8.426, 7.992, 5.66], [3.806, 2.342, 11.255], [7.296, 3.304, 16.223], [3.906, 7.888, 8.066], [3.469, 6.404, 10.416], [9.047, 0.356, 5.532], [1.273, 0.52, 8.542], [5.052, 3.951, 6.686], [8.095, 9.594, 6.034], [8.754, 8.41, 8.598], [5.42, 4.605, 11.152], [3.915, 7.851, 10.925], [3.168, 2.65, 9.836], [2.573, 0.771, 6.002], [4.541, 2.48, 7.137], [5.128, 10.182, 6.167], [2.685, 8.704, 11.573], [1.566, 4.254, 13.099], [8.913, 8.706, 11.714], [8.518, 7.523, 12.678], [6.721, 4.606, 10.08], [5.17, 7.39, 11.908], [0.352, 1.762, 11.996], [2.509, 4.136, 9.797], [1.864, 5.496, 12.137], [2.347, 10.496, 7.438], [8.228, 2.982, 14.893], [4.578, 6.407, 7.917], [9.282, 3.38, 10.158], [9.908, 1.946, 10.681], [7.295, 5.979, 10.823], [7.637, 3.297, 10.283], [7.896, 7.128, 8.085], [5.435, 1.147, 6.849], [3.135, 2.264, 6.341], [9.962, 4.317, 7.129], [9.934, 1.769, 13.327], [4.354, 2.448, 8.743], [2.32, 7.533, 7.827], [6.473, 6.124, 6.158], [8.878, 5.3, 6.406], [1.109, 0.936, 5.322], [4.284, 8.563, 9.516], [0.96, 6.769, 8.302], [9.624, 3.639, 8.576], [4.681, 8.892, 7.052], [5.628, 5.337, 7.309], [1.903, 1.756, 9.351], [3.78, 10.468, 5.243], [0.02, 8.824, 11.805], [0.339, 4.582, 14.119], [1.118, 9.834, 9.644], [5.641, 5.769, 22.716], [6.896, 2.267, 24.298], [4.838, 2.078, 16.865], [5.854, 2.05, 20.631], [8.364, 5.771, 22.903], [5.641, 2.268, 22.715], [5.604, 0.518, 24.672], [5.819, 5.823, 20.638], [5.602, 7.524, 24.672], [4.334, 0.807, 21.026], [2.045, 2.652, 19.726], [5.407, 0.031, 16.928], [0.349, 4.02, 24.664], [9.48, 7.52, 23.19], [5.449, 8.387, 16.912], [6.894, 7.437, 20.346], [3.109, 0.818, 17.406], [3.455, 4.036, 19.226], [3.538, 9.424, 16.877], [6.898, 9.266, 24.298], [3.407, 9.256, 18.967], [3.116, 2.27, 22.912], [5.644, 9.265, 22.714], [9.478, 4.02, 23.19], [0.35, 0.519, 24.665], [4.336, 0.405, 13.026], [8.366, 9.269, 22.904], [4.286, 7.245, 21.089], [6.952, 0.46, 20.222], [4.228, 7.522, 23.202], [1.679, 0.414, 21.1], [8.045, 7.518, 24.72], [2.79, 4.02, 24.724], [1.566, 8.603, 16.349], [5.602, 4.022, 24.673], [4.479, 3.986, 21.041], [8.043, 4.02, 24.716], [1.64, 9.268, 24.297], [9.497, 2.417, 18.957], [0.348, 7.519, 24.665], [9.082, 9.279, 19.263], [9.686, 5.775, 18.985], [0.295, 2.026, 20.531], [3.006, 7.228, 17.259], [2.924, 0.724, 19.52], [0.392, 5.764, 22.708], [3.336, 3.623, 17.216], [1.642, 5.767, 24.296], [6.897, 5.77, 24.297], [9.562, 7.68, 21.149], [0.68, 0.345, 18.959], [4.72, 2.28, 18.953], [9.479, 0.52, 23.192], [3.113, 9.272, 22.912], [2.789, 0.52, 24.727], [3.114, 5.771, 22.91], [0.388, 2.268, 22.71], [8.045, 0.518, 24.719], [4.23, 0.52, 23.203], [9.504, 0.459, 21.159], [0.343, 9.454, 20.466], [3.235, 7.269, 19.45], [7.772, 9.153, 20.686], [4.23, 4.022, 23.2], [9.947, 4.029, 20.973], [8.598, 4.168, 19.012], [2.852, 3.963, 14.082], [0.39, 9.265, 22.71], [8.362, 2.269, 22.903], [1.642, 2.269, 24.296], [2.788, 7.52, 24.725], [0.285, 6.022, 20.538], [4.068, 0.369, 14.232], [4.639, 5.742, 19.005], [6.96, 4.062, 20.174], [8.992, 0.526, 17.871], [4.254, 1.517, 14.902], [8.041, 10.126, 12.087], [1.854, 7.397, 16.608], [7.409, 9.506, 17.066], [1.192, 6.382, 16.273], [2.054, 5.449, 19.613], [7.066, 2.011, 17.22], [6.643, 5.401, 13.299], [6.812, 1.39, 12.611], [6.184, 9.439, 16.963], [8.007, 0.369, 14.196], [9.825, 1.168, 15.985], [8.864, 5.449, 12.952], [4.889, 2.712, 12.931], [7.58, 0.48, 12.938], [1.764, 4.296, 15.904], [5.766, 3.518, 15.731], [3.642, 9.846, 14.866]]}, "run_times": ["melt and quench of 2 cells with the learned potential PET-MAD, 64 runs (166 atoms): 2,106 to 6,745 s each on 4 vCPUs (AMD EPYC, Intel Xeon).", "r²SCAN relaxation, 125 runs (166 atoms): 161 to 999 s each on 16 vCPUs (AMD EPYC, Intel Xeon).", "HSE06 single point, 4 runs (166 atoms): 435 to 1,223 s each on 16 vCPUs (AMD EPYC, Intel Xeon)."]}